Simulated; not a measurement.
{"step": "hfac* + N2H4* → Hhfac* + NH2NH*", "abbreviations": {"Hhfac": "hexafluoroacetylacetone (enol), C5H2O2F6", "hfac": "hexafluoroacetylacetonate, C5HO2F6"}, "face": "Rh(100)", "about": "Part of a network of reactions for the thermal atomic layer deposition of Rh on itself. The slab was cut from the crystal at rev-vdW-DF2's lattice (a = 3.811 Å), and is 7.6 Å thick, with its lowest 60% of atoms held. In rev-vdW-DF2 its surface energy is 14% above that of the lowest face that was tried, (111). In rev-vdW-DF2's tests of this slab with Cl, CO and an adatom, a finer k-mesh than the energies' moved an energy of adsorption by up to 0.01 eV (0.6%), a wider cell (where the site was the same) by 0.007 eV (0.4%), and more held layers by 0.02 eV (1.1%), where the percentages are of those energies' mean size.", "method": "Plane-wave PAW DFT in our DFT code. rev-vdW-DF2 made the structures and vibrations, from starts that learned potentials proposed, and r²SCAN+rVV10, optB88-vdW and RPBE are single points on those structures. optB88-vdW is close kin to rev-vdW-DF2, so their agreement shows little, and RPBE has no dispersion, so it binds large fragments too weakly. A star marks what is adsorbed. Each fragment is alone in its cell on a clean face, where a film that grows is crowded and rough. Energies are electronic, with no zero-point energy unless they say so. The slab is Rh125, with its lowest 75 atoms held, in a cell of 1.82 nm² by 25 Å, with a dipole correction. Its k-mesh is 2×2 shifted for structures and 3×3 shifted for energies, which are extrapolated from a Gaussian smearing of 0.2 eV. Each energy had a search for lower electronic states. rev-vdW-DF2's also tested for a magnet, and the other methods have spin only where it found one. Wavenumbers are with the slab held still, so by the reduced mass the stretch of a bond to one of its atoms is too low, by up to about half where that atom is much the lighter. Reactants and products are each at their lowest found, and apart, from runs that aren't among those timed here. Atoms count as bonded within 1.22 times the sum of their covalent radii plus 0.1 Å, and hollows of different stacking aren't told apart.", "search": "The learned potential PET-MAD began 18 scans and 40 guesses with the bonds half made, and refined the lowest, which it also tried at 24 other places. Another learned potential climbed from 32 copies of the lowest tops. DFT tried 3 of the lowest paths, and a lower one may exist. Moves between sites and conformers are taken to be faster than the step. One calculator jumped between all these structures, which is the likely cause of any warning on its trajectory's energy.", "known_errors": ["Against 15 barriers of small molecules on Ru, Rh, Ir and NiAl, derived from measurements (three are those of functionals that match molecular beams, one of them RPBE), the mean absolute error was 0.41 eV (46% of the mean size) in rev-vdW-DF2, 0.50 (55%) in r²SCAN+rVV10, 0.35 (39%) in optB88-vdW and 0.16 (18%) in RPBE. On average rev-vdW-DF2 put the 7 from the gas 0.56 eV (77%) too low, the 5 splittings on the surface 0.29 eV (31%) too low and the 3 recombinations 0.28 eV (22%) too high. In rev-vdW-DF2, 29 differences between them of over 0.2 eV (0.87 on average) were 58% off, and 86% had the right sign. So rev-vdW-DF2 missed our pass mark (0.2 eV and 25%, with differences under 50% off and 85% right in sign). RPBE met it. Trends between faces are barely tested. No measured case had a halogen, a precursor or a large ligand, or was on Mo or a silicide.", "A random 162 steps were searched again on PET-MAD alone, about three times as hard and from another seed. In rev-vdW-DF2 its top was over 0.1 eV lower (about 14% of a typical barrier) in 24, and that much higher in 11. Only 10 of the lower ones were converged saddles that lead to the products, and those were at most 0.5 eV lower.", "As a test of the program alone, VASP made r²SCAN+rVV10 single points on the same structures for 1099 steps of smaller fragments without spin. Its barriers differed from our DFT code's by a mean 0.004 eV (0.6% of their mean size), and by at most 0.03."], "outcome": "The top is a saddle that was converged on DFT's forces, with a negative curvature along its mode. DFT relaxations from its two sides gave the structures before and after it. Those could stop at 0.05 eV/Å, so either may be a shelf and no true minimum.", "top_above_the_reactants_eV": {"rev-vdW-DF2": 0.11, "r²SCAN+rVV10": 0.09, "optB88-vdW": 0.12, "RPBE": 0.35, "range": "0.26 eV, 155% of their mean size (0.03 eV without RPBE)"}, "reaction_energy_eV": {"rev-vdW-DF2": -0.39, "r²SCAN+rVV10": -0.44, "optB88-vdW": -0.36, "RPBE": -0.21, "range": "0.23 eV, 66% of their mean size (0.08 eV without RPBE)", "signs": "agree"}, "rates": {"about": "By transition-state theory, at kT/h over the highest in free energy of the top and the two sides, with no tunnelling, diffusion or count of equivalent paths. Where two fragments meet, a constant is per site, and is to be multiplied by both coverages. The adsorbate's atoms vibrate harmonically on a rigid slab, with imaginary modes and those under 50 cm⁻¹ raised to that, which understates the entropy of what is loosely bound.", "°C": [200, 300, 400], "forward": {"rev-vdW-DF2_zero_point_change_to_the_top_eV": -0.12, "rev-vdW-DF2_prefactor_over_the_top_at_300_°C_per_s": "1.2e+12", "log10_rate_constant_per_s": {"rev-vdW-DF2": [12.1, 12.1, 12.1], "r²SCAN+rVV10": [12.4, 12.3, 12.3], "optB88-vdW": [12.0, 12.0, 12.1], "RPBE": [9.7, 10.1, 10.4], "range": [2.7, 2.2, 1.9], "range_without_RPBE": [0.4, 0.3, 0.2]}}, "backward": {"rev-vdW-DF2_zero_point_change_to_the_top_eV": -0.1, "rev-vdW-DF2_prefactor_over_the_top_at_300_°C_per_s": "1.0e+13", "log10_rate_constant_per_s": {"rev-vdW-DF2": [8.5, 9.4, 9.9], "r²SCAN+rVV10": [8.2, 9.1, 9.7], "optB88-vdW": [8.8, 9.6, 10.1], "RPBE": [8.0, 8.9, 9.6], "range": [0.8, 0.7, 0.5], "range_without_RPBE": [0.6, 0.5, 0.4]}}}, "in_rev-vdW-DF2": {"apart": {"hfac*": "O to 1 Rh (×2); C to 1 Rh (×2); C to 2 Rh", "N2H4*": "N to 1 Rh (×2)", "NH2NH*": "N to 2 Rh; N to 1 Rh", "Hhfac*": "O to 1 Rh (×2); C to 1 Rh (×2); C to 2 Rh"}, "along_the_path": {"before": {"eV_against_the_top_on_the_structures_mesh": -0.23, "parting_N18–H20_Å": 1.05, "forming_O6–H20_Å": 1.76, "bonded": "O to 2 Rh; C to 1 Rh (×3); O to 1 Rh; N to 1 Rh (×2)"}, "top": {"eV_against_the_top_on_the_structures_mesh": 0.0, "parting_N18–H20_Å": 1.39, "forming_O6–H20_Å": 1.15, "bonded": "O to 2 Rh; C to 1 Rh (×3); O to 1 Rh; N to 1 Rh (×2)"}, "after": {"eV_against_the_top_on_the_structures_mesh": -0.01, "parting_N18–H20_Å": 1.61, "forming_O6–H20_Å": 1.05, "bonded": "O to 2 Rh; C to 1 Rh (×3); O to 1 Rh; N to 1 Rh (×2)"}}, "at_the_top": {"bonds_to_the_slab_Å": {"O1–Rh(s)": [2.12, 2.25], "C2–Rh(s)": [2.31], "C3–Rh(s)": [2.15], "C5–Rh(s)": [2.07], "O6–Rh(s)": [2.14], "N15–Rh(s)": [2.14], "N18–Rh(s)": [2.07]}, "own_bonds_Å": {"O1–C2": 1.34, "C2–C3": 1.44, "C3–C5": 1.49, "C5–O6": 1.42, "C5–C7": 1.53, "C7–F8": 1.36, "C7–F9": 1.35, "C7–F10": 1.36, "C2–C11": 1.54, "C11–F12": 1.36, "C11–F13": 1.36, "C11–F14": 1.35, "N15–N18": 1.45, "O6–H20": 1.15}, "bader_charge_e": -0.97, "bader_charges_e": {"O1": -0.99, "C2": 0.57, "C3": -0.08, "C5": 0.42, "O6": -1.02, "C7": 1.74, "F8": -0.64, "F9": -0.64, "F10": -0.62, "C11": 1.74, "F12": -0.61, "F13": -0.64, "F14": -0.64, "N15": -0.66, "N18": -0.68}, "work_function_eV": {"clean": 5.37, "with_it": 5.07}, "d_band_centre_of_the_bonded_atoms_when_clean_eV": -1.69, "largest_move_of_a_slab_atom_Å": 0.16, "wavenumbers_cm-1": "590i 47 51 61 64 69 78 109 123 143 180 200 220 229 261 299 329 359 366 376 423 428 447 464 494 505 529 537 553 585 626 662 689 692 760 773 799 879 905 963 1007 1051 1063 1069 1074 1103 1126 1160 1181 1198 1227 1277 1376 1391 1547 1596 2996 3298 3344 3390", "structure_Å": "O1 0.00 0.00 1.69; C2 -1.09 0.70 2.03; C3 -2.46 0.26 2.08; H4 -3.09 0.91 2.70; C5 -2.97 -1.14 1.98; O6 -4.38 -1.20 2.05; C7 -2.44 -2.12 3.04; F8 -2.92 -3.37 2.87; F9 -1.09 -2.19 3.06; F10 -2.84 -1.71 4.28; C11 -0.76 1.80 3.06; F12 -0.67 1.23 4.30; F13 -1.72 2.76 3.14; F14 0.42 2.41 2.83; N15 -7.01 1.01 2.10; H16 -7.32 0.12 2.49; H17 -7.37 1.78 2.68; N18 -5.56 1.03 2.04; H19 -5.23 1.84 2.57; H20 -4.89 -0.18 2.20; Rh(s) 0.33 -1.53 0.07; Rh(s) 0.40 1.26 0.04; Rh(s) -2.34 1.20 0.16; Rh(s) -2.39 -1.53 0.03; Rh(s) -5.05 -1.55 0.05; Rh(s) -7.74 1.20 0.11; Rh(s) -5.04 1.25 0.05"}}, "notes": ["Whatever has over nine atoms other than H is in a wider cell than the rest. Each energy is taken against its own cell's clean slab."], "notes_on_the_results": {"doubts": ["The minimum just before the top, with the reactants side by side, lies 0.11 eV below them apart, so the barrier from there is that much higher."]}, "run_times": ["a search for a fragment's poses with the learned potential PET-MAD (139 atoms): 1,335 s on 16 vCPUs (AMD EPYC).", "a search for a step's saddles with the learned potential PET-MAD (145 atoms): 4,158 s on 16 vCPUs (Intel Xeon).", "rev-vdW-DF2 search for a saddle and its ends in our DFT code, with the learned potential PET-MAD choosing the steps, 2 runs (145 atoms): 712 to 1,133 s each on 16 vCPUs (AMD EPYC).", "rev-vdW-DF2 relaxation of a slab in our DFT code (125 atoms): 209 s on 16 vCPUs (Intel Xeon).", "a run of our DFT code that needed more memory, 2 runs (125 to 145 atoms): 395 to 912 s each on 16 vCPUs (Intel Xeon).", "rev-vdW-DF2 single point on a slab in our DFT code, with a search for lower electronic states, 2 runs (125 to 145 atoms): 406 to 1,073 s each on 32 vCPUs (AMD EPYC, Intel Xeon).", "r²SCAN+rVV10 single point on a slab in our DFT code, with a search for lower electronic states, 2 runs (125 to 145 atoms): 395 to 561 s each on 16 vCPUs (AMD EPYC, Intel Xeon).", "optB88-vdW single point on a slab in our DFT code, with a search for lower electronic states, 2 runs (125 to 145 atoms): 151 to 372 s each on 16 vCPUs (AMD EPYC, Intel Xeon).", "RPBE single point on a slab in our DFT code, with a search for lower electronic states, 2 runs (125 to 145 atoms): 173 to 285 s each on 16 vCPUs (Intel Xeon).", "rev-vdW-DF2 single point on a slab in our DFT code, with a search for lower electronic states (125 atoms): 210 s on 16 vCPUs (Intel Xeon).", "searches for saddles and their ends with a learned potential, and not DFT (145 atoms): 24 s on one shared H100.", "rev-vdW-DF2 force constants of an adsorbate by finite differences in our DFT code, 4 runs (145 atoms): 1,608 to 4,586 s each on 16 vCPUs (Intel Xeon)."]}